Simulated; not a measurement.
{"formula": "Sr(SCN)2", "space_group": "C2/c", "property": "point defect", "of": {"defect": "O on N's site"}, "method": {"name": "r²SCAN supercell at one k-point, searched from several starting structures in PBEsol, corrected for its size, and set against HSE06's band edges", "program": "VASP 6.6.1, with our DFT code for the band edges and the permittivity, and pydefect 0.10.1 for the correction"}, "notes": ["Charges from +1 to −1 were calculated, in a supercell of 56 atoms whose images lie 10.5 Å apart. There, at one mean-value k-point, away from Γ, VASP relaxed ten defect structures with PBEsol, and then, with r²SCAN, the best at each charge that the defect held. A relaxation stops, often at its first step in the second functional, once it is predicted to gain under 4 meV more in the first or 8 meV in the second, and that gain is counted. One that runs out of steps may have up to 50 meV left. The size correction (after Kumagai and Oba) uses a static permittivity of 5.4 to 6.9 by axis.", "The remaining notes are on the crystal's structure and ground state.", "The gap in r²SCAN is typically 20 to 30% too narrow, by our tests."], "caution": "Some of these results are doubtful; see the notes after them.", "structure": {"cell": {"a": 10.012, "b": 6.613, "c": 8.127, "beta": 90.42}, "sites": [["Sr", "4e", 0, 0.095, 0.25], ["C", "8f", 0.1182, 0.3594, 0.8957], ["N", "8f", 0.0592, 0.2187, 0.9467], ["S", "8f", 0.2012, 0.4502, 0.3228]], "relaxed_in": "r²SCAN", "starting_structure": "a measured one from the Crystallography Open Database"}, "values": {"host_band_gap_eV": 5.01, "stable_charges": [1, 0, -1], "transition_levels": [{"charges": "+1/0", "above_valence_band_eV": 2.43, "below_conduction_band_eV": 2.57}, {"charges": "0/-1", "above_valence_band_eV": 3.34, "below_conduction_band_eV": 1.66}], "formation_energy_with_fermi_level_at_valence_band_top_eV": {"+1": -0.68, "0": 1.76, "-1": 5.1}, "formation_energy_with_fermi_level_in_mid_gap_eV": 1.76, "growth_for_these_energies": {"chemical_potentials_from_elements_at_0_K_eV": {"O": -2.46, "N": 0.0}, "in_equilibrium_with": ["the phases into which the crystal would decompose, in its place", "elemental C", "elemental S", "solid SrS from the Materials Project", "solid SrCO₃ from the Materials Project"]}, "unpaired_electrons": {"+1": 0, "0": 1, "-1": 0}, "capture_of_a_carrier": {"charge_before": 1, "captures": "electron", "zero_phonon_line_eV": 2.57, "relaxation_energy_eV": 1.45, "mean_phonon_energy_meV": 63, "huang_rhys_factor": 23.1, "classical_barrier_to_nonradiative_capture_eV": 0.22, "emission_peak_if_radiative_eV": 1.13, "emission_width_at_300_K_eV": 0.77}}, "ground_state": {"method": "r²SCAN", "program": "our DFT code", "energy_above_hull_meV_per_atom": 144, "magnetic_order": "none"}, "notes_on_the_results": {"notes": ["Aligned by the mean electrostatic potential, HSE06's valence-band top lies 0.41 eV below r²SCAN's, and its conduction-band bottom 0.35 eV above r²SCAN's, whose gap is 4.25 eV with the supercell's settings. Unless it is said below, a deep level stays put while those edges move, so its depth changes by that edge's shift.", "At a charge of +1, it has 1 C at 1.17 Å, where N had 1 C at 1.18 Å. At a charge of 0, with one unpaired electron and 57% of the atoms' spin on one C, it has 1 C at 1.24 Å, where N had 1 C at 1.18 Å. At a charge of −1, it has 1 C at 1.27 Å, where N had 1 C at 1.18 Å, and lies 0.4 Å off the site.", "By these energies the crystal can't form from N₂ at 1000 K and 1 bar (−1.03 eV for N), so, of the growths that its competing phases allow, the one that needs the least of that gas is taken, whether or not it is the best. These energies put the crystal 140 meV per atom above its competing phases of other formulas, so it is taken as level with them, which narrows the chemical potentials' range or fixes them.", "At a charge of +1 the defect can capture an electron from the conduction-band bottom, which frees 2.57 eV. The atoms then move, by 4.3 amu^½ Å in mass-weighted distance, and give 1.45 eV to phonons, so the emission peaks at 1.13 eV. Of that relaxation, 0.27 eV is the correction for the cell's size, mostly for the ions' polarisation beyond it. The motion and its forces are only those within the cell. By the forces that set off that motion, the phonons' mean energy is 63 meV, and so the Huang–Rhys factor is 23. That makes the band 0.71 eV wide at half its height in the cold, and 0.77 eV at 300 K. The two states' parabolas cross 0.22 eV up, which is the classical barrier to capture without light. Any error in HSE06's gap passes into these energies. Stiff modes rule the phonons' mean energy, so the Huang–Rhys factor is a lower bound. The electron is taken from its band's edge, though by this method it first traps itself in this crystal, by 0.92 eV, which would lower the zero-phonon line by as much. In our tests in GaN, this method's emission peaks were 0.15 to 0.9 eV too low.", "With the Fermi level less than 0.68 eV above the valence-band top its energy is below zero, so it would form until it had pushed the Fermi level back. No growth is in equilibrium with so unstable a crystal. Its own atoms' chemical potentials are on average 0.14 eV higher than those that are used, and one element's may be many times that, which would shift the formation energies, but not the levels.", "Only the nearest neighbours are listed, so longer bonds may be left out. HSE06 often makes so wide a gap too narrow, by a few tenths of an eV or, in the widest, by over 2 eV, so levels may lie further from one edge or both than is given, and one just inside the true gap may be missed. The edges' error also passes into the formation energies of charged states, and of those with a shallow or localised carrier."], "on_the_method": {"known_error": "Twenty donors' levels were 0.15 eV from measured ones on average, but the seven deeper than 0.1 eV were 0.4 off and the worst 1.4; formation energies were 0.5 eV off for Schottky and Frenkel pairs, nearly all in halides, and a like calculation of neutral oxygen vacancies was 0.8 eV off."}}, "run_times": {"this_property": ["Our DFT code, r²SCAN single point (14 atoms, 45 k-points): 9 s on 4 vCPUs (AMD EPYC).", "Our DFT code, HSE06 single point with band energies (14 atoms, 24 k-points, bands at 8 k-points): 95 s on 16 vCPUs (AMD EPYC).", "Our DFT code, r²SCAN single point with band energies (14 atoms, 75 k-points, bands at 4 k-points): 10 s on 4 vCPUs (AMD EPYC).", "Our DFT code, r²SCAN DFPT Γ-point phonons, permittivity and Born charges with their ground state (14 atoms, 45 k-points, further k-points of its own for the field's response): 19 s on 16 vCPUs (AMD EPYC).", "pydefect, finite-size charge corrections, 10 runs: 2 s each on 4 vCPUs, summing to 20 s.", "Its runs, timed or not, include those on the perfect crystal, and any on an element, but not those behind its hull of competing phases."]}}